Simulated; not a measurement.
{"formula": "WBe2", "space_group": "P6_3/mmc", "property": "relaxed structure and formation energy", "method": {"name": "r²SCAN", "program": "dft", "known_error": "On alloys and other crystals with few anions or none in our tests, it missed measured formation enthalpies by 0.05 eV per atom and volumes by 1.5% on average. Its competing phases and elements may have used one too. Put on one zero, their energies agreed within 0.13 meV per atom in nine of ten, but about one magnetic run in fifty ended in another state."}, "notes": ["A learned potential took the relaxation's first steps, and DFT finished it. No distortion of lower symmetry was looked for, except any that an order of spins or orbitals brings, so the crystal may be unstable against one.", "The values with spin–orbit coupling rest on a further run, with no atom moved. All the others leave it out.", "The hull is built from a list of measured and predicted phases of these elements, in the same method. Most of those were relaxed by a learned potential and then loosely by DFT, which in a few left the potential's cell as it was.", "In our tests the cohesive energies of 22 transition metals missed by 0.4 eV per atom on average, and a compound carries its elements' errors in proportion.", "The states at the Fermi level are averaged over about 0.1 eV.", "A label such as Be1 counts that element's sites, in the structure's order.", "The formation energy is relative to bcc W and hcp Be."], "values": {"formation_energy_eV_per_atom": -0.317, "energy_above_hull_meV_per_atom": 0, "cohesive_energy_eV_per_atom": 5.51, "band_gap_eV": 0.0, "states_at_fermi_level_per_eV_per_atom": 0.31, "unenhanced_sommerfeld_coefficient_mJ_per_K2_per_mol_of_atoms": 0.73, "density_g_per_cm3": 10.75, "volume_Å3_per_atom": 10.39, "magnetic_order": "none", "formation_energy_with_spin_orbit_eV_per_atom": -0.315, "band_gap_with_spin_orbit_eV": 0.0, "states_at_fermi_level_with_spin_orbit_per_eV_per_atom": 0.27, "dimensions_of_bonding": 3, "is_polar": false, "nearest_neighbours_Å": {"Be–Be": 2.17, "W–Be": 2.6}, "neighbours": {"W": "12 Be (3 at 2.60 and 9 at 2.61 Å) and 4 W (3 at 2.72 and 1 at 2.73 Å)", "Be1": "6 Be at 2.25 Å and 6 W at 2.60 Å [icosahedron]", "Be2": "6 Be (2 at 2.17, 2 at 2.25 and 2 at 2.27 Å) and 6 W at 2.61 Å [icosahedron]"}, "lowest_mixture_of_other_formulas": [{"formula": "WBe3", "space_group": "R-3m", "share_of_atoms": 0.667, "formation_energy_eV_per_atom": -0.221, "structure_is_from": "Alexandria"}, {"formula": "WBe", "space_group": "Cmcm", "share_of_atoms": 0.333, "formation_energy_eV_per_atom": -0.221, "structure_is_from": "Alexandria"}], "energy_above_that_mixture_meV_per_atom": -97}, "measured": ["Measured: density 10.744 g/cm³ (X-ray density)."], "structure": {"cell": {"a": 4.441, "c": 7.302}, "sites": [["W", "4f", "1/3", "2/3", 0.0628], ["Be", "2a", 0, 0, 0], ["Be", "6h", 0.8298, 0.6596, 0.25]], "relaxed_in": "r²SCAN", "before_relaxation": {"source": "a calculated one from the Materials Project", "space_group": "P6_3/mmc", "cell": {"a": 4.444, "c": 7.307}, "sites": [["W", "4f", "1/3", "2/3", 0.0633], ["Be", "2a", 0, 0, 0], ["Be", "6h", 0.8299, 0.6598, 0.25]]}}, "notes_on_the_results": {"notes": ["An estimate puts this formula's other structure higher. It rests on a stored DFT result in the DFT code's r²SCAN+rVV10, shifted by a fit to the scale of the DFT code's r²SCAN. Only the shift depends on a structure that a learned potential relaxed. The nearest is in space group Fd-3m, and is estimated to lie about 15 meV per atom higher.", "The relaxed crystal is itself among the listed phases, one from the Materials Project, and the Materials Project or the COD lists a sample in its space group.", "No lower state came from starting with parallel spins."]}, "run_times": {"relaxation_and_ground_state": ["r²SCAN single point, 4 runs (12 atoms): from 4 s (320 k-points, light settings) to 19 s (100 k-points, spin-polarised) on 4 vCPUs, summing to 34 s.", "r²SCAN single point (12 atoms, 320 k-points, spin-polarised, light settings): 3 s on one H100 GPU.", "r²SCAN relaxation (12 atoms, 405 k-points, 7 steps): 10 s on 4 vCPUs (Intel Xeon 6975P-C).", "r²SCAN relaxation (12 atoms, 847 k-points, 4 steps): 4 s on 16 vCPUs (Intel Xeon).", "r²SCAN single point with band energies (12 atoms, 486 k-points, bands at 155 k-points): 3 s on one H100 GPU.", "r²SCAN single point with density of states (12 atoms, 196 k-points, 1,568-point k-mesh for the density of states): 15 s on 4 vCPUs (Intel Xeon).", "r²SCAN+SOC single point with density of states (12 atoms, 196 k-points, 1,568-point k-mesh for the density of states): 20 s on 16 vCPUs (Intel Xeon).", "Together these used 10 vCPU-minutes and 5 s of an H100."]}}